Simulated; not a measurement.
{"what": "The least recoil energy that knocks H off a surface, as in sputtering and in the ion step of plasma atomic layer etching", "surface": "bare W(110), then modified (added H: 18 in the cell, or 21.2 per nm²)", "kick": "It's given to the H atom, along the outward normal.", "series": "Other records change the material, its ending, the modifier, its coverage, the kicked atoms or the angle.", "method": "Born–Oppenheimer molecular dynamics in plane-wave PAW DFT, with r²SCAN in VASP, a cutoff of 400 eV and no dipole correction. It has a shifted 2×2 mesh, Gaussian smearing of 0.2 eV, whose free energy it follows, and the PAW files H and W.", "search": "The kicked atoms are given one common velocity, and the rest start still, at 0 K. Velocity Verlet moves them on VASP's forces, with no thermostat and a time step that keeps each move under about 0.1 Å. As bonds stretch, the electrons are solved again from spin-polarised starts, and a lower state is taken. A trial near the threshold then goes back to about where that state became the lower. The energy that it still gains is added to the outward motion of the kicked atoms and their ligands. A trial ends once the leading atom has turned back, or has come clear, with whatever it carries, by 2.5 Å more than the covalent radii's sum and at least 4 Å, or by 0.8 Å less once it's over the whole slab and pulled by under 0.2 eV/Å. One that does neither in 1.6 ps or 700 steps, or that nears the slab's next image, counts as not leaving. One that is clear counts as leaving if it has energy to spare. That is its kinetic energy along the normal, less the binding that remains and the numerical drift of the total energy, of which a hot molecule, or one with atoms that weren't kicked, is charged only its rise's share. The binding comes from the slab and the fragment calculated apart, each neutral and as it stands. Kicks are tried until one that takes it off and one that doesn't lie within 6%. That assumes that a stronger kick never does less, which can fail where the atom runs into others or can take them with it. Where that seemed likely, a weaker kick was tried too.", "limits": "This is one site and one direction, and counts only the first flight. What leaves is taken to be neutral, and the electrons stay in their lowest state that was found. Their total spin is free to change, which a real flight may be too quick for, and would then cost more. There are no vibrations, which would spread the threshold, and no spin–orbit coupling, which would lower it for a heavy open-shell atom. It isn't the ion energy at which sputtering begins, since an ion passes on only part of its energy, and that has to be turned outwards.", "check_against_measurements": "Three thresholds in r²SCAN were checked against electron-beam damage. A threshold's largest part is the energy to free an atom, which was checked by 24 elements' cohesive energies, without zero-point or spin–orbit terms. In r²SCAN those are a mean of 0.36 eV (6%) off, and the differences between elements 0.51 eV (25%), of which 94% have the right sign. The three thresholds meet the marks that were set beforehand, but those differences miss theirs, of 20%, so a comparison between elemental solids is rough. Its bonds to other elements weren't checked.", "slab": "W₆₀H₁₈, over 85 Å². The slab was cut from the bulk crystal, with 5 atomic layers. The lowest 2 are held at the bulk's places. The modified layer is the lowest, in r²SCAN+rVV10 in our DFT code, of those that learned potentials proposed after 24,427 trial structures. A plasma leaves a layer that is less ordered, and often thicker. Its lattice is r²SCAN+rVV10's, from our DFT code. Its free atoms were relaxed in r²SCAN in VASP, to a largest force of 0.04 eV/Å.", "threshold_in_r²SCAN": {"eV": 2.91, "between_eV": [2.829, 2.985], "found": "as the middle of those two kicks, to within 2.7%", "the_H_leaves_just_above_it_as": "H", "ratio_to_the_frozen_removal_energy": 1.01}, "the_kicked_atoms": {"about": "In r²SCAN, before the kick. Bonds are judged by distance, up to 1.25 times the covalent radii's sum, but none is counted between a compound's cations, and only one for an H on a non-metal. Bader's charges scatter by about 0.1 e between like atoms.", "kicked_mass_Da": 1.0, "depth_of_the_H_under_the_highest_atom_Å": 0.0, "bonds_to_the_rest_Å": {"H–W": [1.86, 1.92]}, "Bader_charges_e": {"the_kicked_H": -0.33, "mean_of_the_atoms_that_hold_it": {"W": 0.52}}}, "frozen_removal_energy": {"about": "The energy to take the kicked atoms far away with every atom frozen, theirs and the slab's, as single points on the r²SCAN structure. The slab and the free atoms are each neutral, and each the lowest that a few starting spins led to. The other methods start from r²SCAN's electronic states, and only rVV10 has long-range dispersion. Nothing relaxes, so it's more than a desorption energy.", "eV": {"r²SCAN": 2.88, "r²SCAN+rVV10": 2.92, "PBEsol": 2.99, "RPBE": 2.64}, "the_methods": "agree that it costs energy", "spread_eV": 0.35, "spread_%_of_r²SCAN's": 12.3, "moments_in_r²SCAN_μB": {"free H": 1, "the slab that is left": 0.0}}, "trials_in_r²SCAN": [{"kick_eV": 2.829, "outcome": "the H turned back", "after_fs": 73, "steps_calculated": 54, "highest_rise_Å": 2.48, "gained_by_changes_of_spin_state_eV": 0.01, "drift_of_the_total_energy_%_of_the_kick": -0.4}, {"kick_eV": 2.985, "outcome": "H leaves", "after_fs": 29, "steps_calculated": 37, "highest_rise_Å": 2.76, "kinetic_energy_along_the_normal_eV": 0.13, "binding_that_remains_eV": 0.03, "spare_eV": 0.1, "gained_by_changes_of_spin_state_eV": 0.01, "drift_of_the_total_energy_%_of_the_kick": -0.2}, {"kick_eV": 4.326, "outcome": "H leaves", "after_fs": 12, "steps_calculated": 33, "highest_rise_Å": 2.49, "kinetic_energy_along_the_normal_eV": 1.48, "binding_that_remains_eV": 0.06, "spare_eV": 1.43, "gained_by_changes_of_spin_state_eV": 0.02, "drift_of_the_total_energy_%_of_the_kick": -0.1}], "the_slowest_flight_that_left": {"about": "In r²SCAN, after the kick of 2.985 eV. The rise, the kinetic energy and the pull are along the normal, for the centre of mass of the kicked atoms with any ligands that hung on them, less any that have broken away. Their moment is that within the PAW spheres, which hold only part of it.", "columns": ["fs", "rise_Å", "kinetic_energy_eV", "the_cell's_potential_energy_eV", "pull_back_eV_per_Å", "moment_μB"], "rows": [[2.34, 0.53, 2.3, 0.69, 2.06, 0.0], [5.26, 1.06, 1.18, 1.79, 2.0, 0.0], [9.69, 1.57, 0.44, 2.52, 0.78, 0.3], [16.59, 2.08, 0.2, 2.71, 0.23, 0.36], [24.11, 2.51, 0.14, 2.74, 0.08, 0.38]], "hardest_pull_eV_per_Å": 2.18, "at_a_rise_of_Å": 0.8, "as_H_comes_clear": {"angle_from_the_normal_deg": 19, "kinetic_energy_of_its_sideways_motion_eV": 0.01, "kinetic_energy_of_the_slab_eV": 0.11, "largest_move_of_an_atom_of_the_slab_Å": 0.36}}, "least_energy_of_a_particle_that_could_give_the_kick": {"about": "By the kinematics of one elastic head-on collision, from the r²SCAN threshold. They hold only for one direct hit from behind the atom, as by an electron that has crossed a thin foil, and aren't thresholds for a plasma's ions.", "an_ion_eV": {"He": 4.52, "Ne": 16.0, "Ar": 30.3, "Kr": 61.9, "Xe": 96.1}, "an_electron_keV": 1.34}, "tests_of_the_method": {"The frozen removal energy in r²SCAN on a shifted 4×4 mesh": {"eV": 2.84, "difference_eV": -0.04, "difference_%": -1.3}, "The frozen removal energy in r²SCAN with harder or semicore PAW files at 600 eV": {"eV": 2.9, "difference_eV": 0.02, "difference_%": 0.7}}, "structure": {"about": "In Å, with atoms counted from 0.", "cell": [[10.485, 0.0, 0.0], [-3.813, 8.088, 0.0], [0.0, 0.0, 24.3]], "symbols": ["W", "W", "W", "W", "W", "W", "W", "W", "W", "W", "W", "W", "W", "W", "W", "W", "W", "W", "W", "W", "W", "W", "W", "W", "W", "W", "W", "W", "W", "W", "W", "W", "W", "W", "W", "W", "W", "W", "W", "W", "W", "W", "H", "H", "H", "H", "H", "H", "H", "H", "H", "W", "W", "W", "W", "W", "W", "W", "W", "W", "W", "W", "W", "W", "W", "W", "W", "W", "W", "H", "H", "H", "H", "H", "H", "H", "H", "H"], "positions": [[-0.477, 4.718, 2.0], [0.0, 7.414, 2.0], [1.43, 0.674, 2.0], [1.906, 3.37, 2.0], [2.383, 6.066, 2.0], [4.289, 2.022, 2.0], [4.766, 4.718, 2.0], [5.242, 7.414, 2.0], [6.672, 0.674, 2.0], [7.149, 3.37, 2.0], [-2.86, 6.066, 2.0], [-0.953, 2.022, 2.0], [0.953, 5.392, 4.235], [5.242, 0.0, 4.235], [2.86, 1.348, 4.235], [3.336, 4.044, 4.235], [3.813, 6.74, 4.235], [5.719, 2.696, 4.235], [6.196, 5.392, 4.235], [0.0, 0.0, 4.235], [8.102, 1.348, 4.235], [-1.906, 4.044, 4.235], [-1.43, 6.74, 4.235], [0.477, 2.696, 4.235], [2.383, 6.066, 6.462], [6.672, 0.674, 6.488], [4.289, 2.022, 6.485], [4.766, 4.718, 6.489], [5.242, 7.414, 6.485], [7.149, 3.37, 6.462], [3.81, 6.739, 8.723], [8.087, 1.382, 8.71], [5.722, 2.697, 8.723], [6.21, 5.358, 8.71], [0.003, 0.001, 8.723], [-1.909, 4.043, 8.723], [5.242, 7.414, 10.762], [-0.953, 2.022, 10.957], [7.149, 3.37, 11.077], [-2.86, 6.066, 10.949], [1.43, 0.674, 11.077], [-0.477, 4.718, 10.762], [-2.821, 4.767, 12.281], [3.794, 5.576, 12.284], [6.632, 1.974, 12.281], [0.018, 1.164, 12.284], [-2.074, 0.699, 11.907], [0.167, 3.345, 11.907], [-4.599, 6.041, 11.907], [2.898, 7.463, 12.281], [-1.925, 2.881, 12.284], [7.625, 6.066, 6.488], [11.915, 0.674, 6.462], [9.532, 2.022, 6.489], [10.008, 4.718, 6.485], [10.485, 7.414, 6.489], [12.391, 3.37, 6.488], [9.041, 6.774, 8.71], [13.342, 1.347, 8.723], [10.976, 2.662, 8.71], [11.441, 5.393, 8.723], [5.257, -0.034, 8.71], [3.322, 4.078, 8.71], [10.485, 7.414, 10.957], [4.289, 2.022, 10.762], [12.391, 3.37, 10.949], [2.383, 6.066, 11.077], [6.672, 0.674, 10.949], [4.766, 4.718, 10.957], [1.866, 4.67, 12.281], [9.364, 6.091, 11.907], [12.43, 2.071, 12.281], [4.933, 0.649, 11.907], [2.841, 0.184, 12.284], [5.737, 3.86, 12.284], [0.972, 6.556, 12.284], [7.585, 7.366, 12.281], [3.645, 3.395, 11.907]], "held_atoms": [0, 1, 2, 3, 4, 5, 6, 7, 8, 9, 10, 11, 12, 13, 14, 15, 16, 17, 18, 19, 20, 21, 22, 23], "kicked_atoms": [42], "direction_of_the_kick": [0, 0, 1], "moves_of_over_0.2_Å_by_the_end_of_the_trial_at_2.985_eV": {"H 42": [-0.26, 0.31, 2.76], "H 70": [-0.18, -0.27, 0.16], "H 74": [0.23, 0.19, 0.06]}}, "run_times": ["r²SCAN relaxation in VASP (78 atoms): 794 s on 32 vCPUs (Intel Xeon).", "single point in VASP (r²SCAN), 8 runs (77 to 78 atoms): 161 to 1,691 s each on 32 vCPUs (AMD EPYC, Intel Xeon).", "single points of a free atom or molecule in VASP, in several spin states (r²SCAN), 2 runs (1 atoms): 19 to 30 s each on 16 vCPUs (AMD EPYC, Intel Xeon).", "a leg of a r²SCAN trajectory in VASP, 6 runs (78 atoms): 1,008 to 4,586 s each on 32 vCPUs (AMD EPYC, Intel Xeon).", "single points in VASP (r²SCAN, r²SCAN+rVV10, PBEsol, RPBE), 2 runs (77 to 78 atoms): 246 to 298 s each on 32 vCPUs (AMD EPYC).", "single points of a free atom or molecule in VASP, in several spin states (r²SCAN, r²SCAN+rVV10, PBEsol, RPBE) (1 atoms): 44 s on 16 vCPUs (Intel Xeon).", "r²SCAN single point in VASP, with Bader's charges by critic2 (78 atoms): 178 s on 32 vCPUs (AMD EPYC)."]}